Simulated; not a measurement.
{"formula": "NiGaTe", "space_group": "R-3m", "property": "relaxed structure and formation energy", "method": {"name": "r²SCAN+rVV10", "program": "dft", "known_error": "On layered crystals in our tests, it missed measured formation enthalpies by 0.08 eV per atom and volumes by 1.9% on average. Its competing phases and elements may have used any of our builds. Put on one zero, their energies agreed within 0.13 meV per atom in nine of ten, but about one magnetic run in fifty ended in another state."}, "notes": ["A learned potential took the relaxation's first steps, and DFT finished it. No distortion of lower symmetry was looked for, except any that an order of spins or orbitals brings, so the crystal may be unstable against one.", "The values with spin–orbit coupling rest on a further run, with no atom moved. All the others leave it out.", "The hull is built from a list of measured and predicted phases of these elements, in the same method. Most of those were relaxed by a learned potential and then loosely by DFT, which in a few left the potential's cell as it was.", "In our tests the cohesive energies of 22 transition metals missed by 0.4 eV per atom on average, and a compound carries its elements' errors in proportion.", "The states at the Fermi level are averaged over about 0.1 eV.", "The formation energy is relative to ferromagnetic fcc Ni, α-Ga and trigonal Te.", "Our list of phases has no other structure of this formula, so none was compared."], "values": {"formation_energy_eV_per_atom": -0.328, "energy_above_hull_meV_per_atom": 35, "cohesive_energy_eV_per_atom": 3.81, "band_gap_eV": 0.0, "states_at_fermi_level_per_eV_per_atom": 0.36, "unenhanced_sommerfeld_coefficient_mJ_per_K2_per_mol_of_atoms": 0.86, "density_g_per_cm3": 7.39, "volume_Å3_per_atom": 19.17, "magnetic_order": "none", "formation_energy_with_spin_orbit_eV_per_atom": -0.325, "band_gap_with_spin_orbit_eV": 0.0, "states_at_fermi_level_with_spin_orbit_per_eV_per_atom": 0.36, "dimensions_of_bonding": 2, "is_polar": false, "nearest_neighbours_Å": {"Ni–Ga": 2.41, "Ni–Te": 2.53}, "neighbours": {"Ni": "4 Ga (1 at 2.41 and 3 at 2.46 Å) and 3 Te at 2.53 Å", "Ga": "4 Ni (1 at 2.41 and 3 at 2.46 Å), 3 Ga at 2.74 Å and 3 Te at 3.03 Å", "Te": "3 Ni at 2.53 Å and 3 Ga at 3.03 Å [TeNi₃ trigonal pyramid]"}, "shortest_distances_of_other_pairs_Å": {"Ni–Ni": 3.96}, "lowest_mixture_of_other_formulas": [{"formula": "Ni3GaTe2", "space_group": "P6_3/mmc", "share_of_atoms": 0.45, "formation_energy_eV_per_atom": -0.31, "structure_is_from": "OQMD"}, {"formula": "GaTe", "space_group": "C2/m", "share_of_atoms": 0.367, "formation_energy_eV_per_atom": -0.416, "structure_is_from": "the Materials Project"}, {"formula": "Ni13Ga9", "space_group": "C2/m", "share_of_atoms": 0.183, "formation_energy_eV_per_atom": -0.387, "structure_is_from": "the Materials Project"}], "energy_above_that_mixture_meV_per_atom": 35}, "structure": {"cell": {"a": 3.963, "c": 25.367}, "sites": [["Ni", "6c", 0, 0, 0.1012], ["Ga", "6c", 0, 0, 0.1963], ["Te", "6c", 0, 0, 0.3919]], "relaxed_in": "r²SCAN+rVV10", "before_relaxation": {"source": "a calculated one from the Alexandria database", "space_group": "R-3m", "cell": {"a": 4.04, "c": 25.621}, "sites": [["Ni", "6c", 0, 0, 0.1015], ["Ga", "6c", 0, 0, 0.1971], ["Te", "6c", 0, 0, 0.3928]]}}, "notes_on_the_results": {"notes": ["Through its 3 Te, Ni shares edges with 3 Ga, and corners with 6 Ni (Ni–Te–Ni 103°) and 3 Ga. Through its 3 Te, Ga shares edges with 3 Ni, and corners with 3 Ni and 6 Ga (Ga–Te–Ga 82°).", "The strongest bonds, judged by their lengths, form layers, and the shortest contact between those is Te–Te at 3.75 Å.", "No lower state came from starting with parallel spins."]}, "run_times": {"relaxation_and_ground_state": ["The learned potential PET-OMat, first guess at the structure, which DFT may not use (6 atoms): 9 s on 4 vCPUs (AMD EPYC).", "r²SCAN+rVV10 single point, 4 runs (6 atoms): from 9 s (338 k-points, light settings) to 14 s (338 k-points, spin-polarised, light settings) on 4 vCPUs (AMD EPYC), summing to 45 s.", "r²SCAN+rVV10 relaxation, 2 runs (6 atoms, 6 steps): 9 s (392 k-points) and 11 s (800 k-points) on 16 vCPUs (AMD EPYC).", "r²SCAN+rVV10 single point with band energies (6 atoms, 400 k-points, bands at 276 k-points): 9 s on 16 vCPUs (AMD EPYC).", "r²SCAN+rVV10 single point with density of states (6 atoms, 200 k-points, 1,600-point k-mesh for the density of states): 13 s on 4 vCPUs (AMD EPYC).", "r²SCAN+rVV10+SOC single point with density of states (6 atoms, 200 k-points, 1,600-point k-mesh for the density of states): 17 s on 16 vCPUs (AMD EPYC).", "Together these used 17 vCPU-minutes."]}}